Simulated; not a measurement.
{"material": "amorphous Si₈₁Sr₁₉ oxynitride with 56% N", "nominal_atomic_percent": {"N": 32.8, "O": 25.77, "Si": 33.55, "Sr": 7.87}, "how_its_cells_were_made": "The learned potential PET-MAD-S 1.6 cooled 6 melts of about 100 atoms (starting temperature 3700 to 4300 K) at 80 to 94 K/ps, with its pressure corrected to DFT's, to 45% of their starting temperature, and then to 300 K in a few ps. VASP, in r²SCAN+rVV10 without spin, then relaxed each glass's atoms and volume at 0 K. Springs kept the hot anions from pairing. So fast a quench leaves more disorder than a real glass has, and the composition may really crystallise or unmix.", "cell": "Number 6 of 6. One cell's values scatter about the glass's.", "atoms_in_the_cell": {"N": 32, "O": 26, "Si": 33, "Sr": 8}, "structure": {"method": "A learned potential's quench, last relaxed in r²SCAN+rVV10 by our DFT code.", "cubic_cell_side_angstrom": 10.985, "positions_angstrom": {"N": [[10.27, 2.38, 10.67], [4.87, 7.32, 4.03], [8.15, 1.08, 0.79], [10.3, 6.87, 8.66], [5.74, 7.75, 9.36], [10.87, 0.11, 7.38], [10.26, 0.61, 2.04], [5.03, 4.66, 3.21], [2.82, 6.39, 4.64], [0.96, 9.09, 9.2], [8.07, 6.46, 10.16], [1.87, 3.51, 10.67], [5.62, 9.92, 4.49], [10.41, 7.67, 0.34], [2.44, 4.81, 6.91], [7.94, 3.98, 0.57], [3.26, 6.42, 1.79], [4.02, 1.94, 10.05], [6.11, 0.94, 8.19], [2.68, 8.94, 3.08], [6.03, 6.23, 1.0], [9.59, 4.96, 6.57], [10.19, 10.57, 10.26], [0.72, 7.05, 6.62], [2.18, 6.69, 9.13], [4.24, 2.3, 7.07], [8.67, 3.71, 8.83], [0.72, 2.82, 3.18], [8.06, 10.75, 3.56], [6.52, 1.5, 5.28], [7.46, 8.83, 0.32], [1.4, 0.97, 9.62]], "O": [[3.87, 4.53, 9.09], [0.98, 2.38, 5.97], [5.32, 8.81, 1.87], [8.16, 2.51, 2.85], [9.51, 2.25, 6.57], [3.21, 10.63, 0.6], [6.27, 4.49, 9.69], [0.96, 9.57, 1.06], [0.73, 4.86, 4.82], [2.93, 3.28, 4.82], [8.95, 7.65, 6.33], [0.24, 3.26, 8.39], [6.88, 5.82, 7.61], [4.25, 6.65, 7.44], [10.24, 5.04, 10.75], [8.06, 8.88, 8.52], [3.72, 10.81, 8.92], [5.88, 2.09, 1.49], [4.85, 4.67, 5.76], [6.76, 3.37, 7.12], [7.82, 10.14, 6.19], [7.28, 7.92, 2.93], [10.83, 0.6, 4.61], [6.29, 8.07, 6.7], [4.28, 4.18, 0.68], [1.9, 0.47, 2.74]], "Si": [[9.87, 3.63, 7.54], [8.62, 0.91, 2.57], [0.79, 2.61, 9.8], [7.16, 4.38, 8.33], [3.11, 5.67, 8.23], [7.01, 5.33, 10.9], [0.42, 10.72, 8.88], [3.22, 7.37, 3.2], [4.51, 1.3, 8.51], [5.77, 7.01, 7.88], [9.26, 3.74, 10.46], [5.99, 1.94, 6.8], [3.59, 3.7, 6.29], [10.01, 6.52, 6.99], [4.49, 5.65, 4.46], [7.33, 8.04, 9.82], [5.81, 8.61, 3.51], [0.07, 9.09, 10.74], [7.81, 8.66, 6.89], [4.63, 5.38, 1.74], [6.98, 10.88, 4.85], [6.61, 7.84, 1.37], [10.83, 1.23, 6.15], [0.92, 7.48, 8.4], [0.46, 1.18, 3.16], [1.64, 5.86, 5.76], [2.22, 10.06, 1.96], [9.83, 0.88, 0.37], [1.26, 3.32, 4.65], [3.5, 3.57, 10.38], [2.94, 0.59, 10.2], [7.38, 2.57, 1.33], [9.78, 6.56, 10.24]], "Sr": [[3.58, 7.95, 10.7], [5.93, 10.92, 0.28], [9.51, 8.9, 2.56], [3.84, 8.82, 5.9], [8.49, 0.5, 8.31], [1.11, 4.88, 1.53], [4.56, 2.1, 3.43], [7.8, 3.85, 4.93]]}}, "density": {"method": "The volume that VASP's r²SCAN+rVV10 gave after the learned potential's quench.", "known_error": "It was 4% from the measured density (root mean square) in 45 oxide glasses and dense films.", "g_per_cm3": 3.12}, "thermal_conductivity": {"method": "Calculated by the harmonic theory of Allen and Feldman, in r²SCAN+rVV10 without spin, by our plane-wave PAW DFT code. That relaxed the cell's atoms again at its volume, to 0.003 eV/Å, and found its force constants by perturbation theory, at 500 eV and Γ. They were interpolated to 4×4×4 wavevectors, with the long-ranged forces of the Born charges. A mode's diffusivity sums its couplings to the others by the heat flux, and we gave that sum's delta function a Gaussian's standard deviation of 1.6 meV, which is four spacings of the lower half of the modes. The modes have Bose–Einstein statistics, and the structure is frozen at every temperature. Anharmonicity, the long free paths of sound waves, any electrons' heat and a film's interfaces are left out.", "known_error": "It usually reads low, and it failed its check on films. For about 55 bulk oxide glasses at room temperature, it gave a median 0.8 of the measured value, and 0.65 to 1.1 for eight in ten. About a quarter of those were measured as diffusivities, which we multiplied by our own heat capacities. For 19 oxide and nitride films the median was 0.8 too, but that range was 0.5 to 1.6, and it predicted the changes between one laboratory's films no better than assuming none. In–Zn and In–Ga–Zn oxides read 0.45 to 0.75, and no oxide of Hf or Zr could be checked. Other temperatures are nearly unchecked, and the cold values can be much lower still, as Si₃N₄'s was at 100 K.", "at_300_k_w_per_m_k": 0.849, "along_x_y_and_z_at_300_k_w_per_m_k": [0.787, 0.878, 0.884], "by_temperature_w_per_m_k": {"100 K": 0.352, "150 K": 0.534, "200 K": 0.671, "250 K": 0.773, "300 K": 0.849, "400 K": 0.954, "500 K": 1.02, "600 K": 1.06}}, "dielectric_response": {"method": "Perturbation theory in r²SCAN+rVV10 by our DFT code, on a shifted 2×2×2 mesh, with the ions' part from the harmonic modes at Γ. One soft mode can dominate that part in a cell.", "known_error": "These weren't themselves checked against measurements. In 356 oxide cells both constants were a median 2% above those of a method in VASP, whose static constant erred by about 25% against measured oxides. That one was 1.6 to 1.8 times too high for five of nine films with much La or Zr, and only 0.4 to 0.6 of the four highest measured constants, those of Nb₂O₅, SrTa₂O₆, LaLuO₃ and a bismuth borate.", "electronic_dielectric_constant": 3.21, "static_dielectric_constant": 8.72, "mean_born_charges_e": {"N": -2.24, "O": -1.91, "Si": 3.07, "Sr": 2.5}}, "run_times": ["r²SCAN+rVV10 relaxation, perturbation theory with a field and Allen–Feldman sums in our DFT code (99 atoms): 448 s on 16 vCPUs (AMD EPYC)."]}